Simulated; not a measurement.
{"formula": "C16H20AuN4NaO4S6", "space_group": "P-1", "property": "relaxed structure and formation energy", "method": {"name": "r²SCAN+rVV10", "program": "dft", "known_error": "On molecular and organic crystals with hydrogen in our tests, none with a Hubbard U, it put 14 formation energies 0.1 eV per atom below their measured enthalpies, and made volumes 5% too small, on average. Its competing phases and elements may have used one too. Put on one zero, their energies agreed within 0.13 meV per atom in nine of ten, but about one magnetic run in fifty ended in another state."}, "notes": ["The values with spin–orbit coupling rest on a further run, with no atom moved. All the others leave it out.", "The hull is built from a list of measured and predicted phases of these elements, in the same method. Most of those were relaxed by a learned potential and then loosely by DFT, which in a few left the potential's cell as it was.", "In our tests the cohesive energies of 22 transition metals missed by 0.4 eV per atom on average, and a compound carries its elements' errors in proportion.", "The formation energy leaves out zero-point energy, which matters with so much hydrogen.", "An organic compound can lie far above the hull and still keep, since its bonds change only over high barriers.", "The groups are judged by their atoms' distances, and leave out bonds to metals.", "A label such as C1 counts that element's sites, in the structure's order.", "Our list of phases has no other structure of this formula, so none was compared.", "In our tests on compounds of Rh, Ir, Pd, Pt or Au with oxygen or a halogen, the gap in r²SCAN+rVV10 was typically 30 to 50% narrower than HSE06's, which may itself be too wide."], "values": {"formation_energy_eV_per_atom": -0.211, "energy_above_hull_meV_per_atom": 215, "cohesive_energy_eV_per_atom": 4.52, "band_gap_eV": 1.54, "gap_is_direct": true, "least_direct_gap_eV": 1.54, "density_g_per_cm3": 2.15, "volume_Å3_per_atom": 11.08, "magnetic_order": "none", "formation_energy_with_spin_orbit_eV_per_atom": -0.212, "band_gap_with_spin_orbit_eV": 1.53, "least_direct_gap_with_spin_orbit_eV": 1.53, "covalent_groups_of_non_metals_per_formula_unit": {"C6H2N2S3": 2, "CH4O": 4}, "dimensions_of_bonding": 1, "is_polar": false, "nearest_neighbours_Å": {"O–H": 0.97, "C–H": 1.08, "C–N": 1.35, "C–C": 1.38, "N–S": 1.62, "C–S": 1.75, "Au–S": 2.32, "Na–O": 2.33}, "neighbours": {"Na": "4 O (2 at 2.33 and 2 at 2.34 Å) and 2 N at 2.47 Å [NaO₄N₂ octahedron, angles 82 to 98°]", "Au": "4 S at 2.32 Å [AuS₄ square]", "C1 and C8": "1 H at 1.08 Å and 2 C at 1.38 to 1.40 Å (C–C–C 118 to 119°)", "C2 and C5": "2 C at 1.38 to 1.44 Å (121° apart) and 1 S at 1.75 Å", "C3 and C7": "1 N at 1.35 Å and 2 C at 1.40 to 1.44 Å", "C4 and C6": "3 H at 1.09 to 1.10 Å and 1 O at 1.42 to 1.43 Å", "O1 and O2": "1 H at 0.97 to 0.98 Å, 1 C at 1.42 to 1.43 Å and 1 Na at 2.33 to 2.34 Å", "N1": "1 C at 1.35 Å, 1 S at 1.62 Å (C–N–S 107°) and 1 Na at 2.47 Å", "N2": "1 C at 1.35 Å and 1 S at 1.62 Å (C–N–S 107°)", "H1, H2, H3, H4, H7, H8, H9 and H10": "1 C at 1.08 to 1.10 Å", "H5": "1 O at 0.97 Å, facing 1 S at 2.34 Å (O–H···S 175°)", "H6": "1 O at 0.98 Å, facing 1 N at 1.89 Å (O–H···N 169°)", "S1 and S2": "1 C at 1.75 Å and 1 Au at 2.32 Å (C–S–Au 104°)", "S3": "2 N at 1.62 Å (100° apart)"}, "lowest_mixture_of_other_formulas": [{"formula": "C", "share_of_atoms": 0.295}, {"formula": "(NH4)2CO3·H2O", "space_group": "Pnma", "share_of_atoms": 0.218, "formation_energy_eV_per_atom": -0.855, "structure_is_from": "OQMD"}, {"formula": "(NH4)2S5", "space_group": "P2_1/c", "share_of_atoms": 0.203, "formation_energy_eV_per_atom": -0.3, "structure_is_from": "the Materials Project"}, {"formula": "(NH4)2S", "space_group": "Fm-3m", "share_of_atoms": 0.133, "formation_energy_eV_per_atom": -0.377, "structure_is_from": "OQMD"}, {"formula": "Na2S·9H2O", "space_group": "P4_322", "share_of_atoms": 0.086, "formation_energy_eV_per_atom": -1.112}, {"formula": "NaAuS2", "space_group": "P2_1/c", "share_of_atoms": 0.054, "formation_energy_eV_per_atom": -0.612, "structure_is_by_analogy": true}, {"formula": "AuS", "space_group": "C2/m", "share_of_atoms": 0.011, "formation_energy_eV_per_atom": -0.089, "structure_is_from": "our own calculations"}], "energy_above_that_mixture_meV_per_atom": 215}, "structure": {"cell": {"a": 7.26, "b": 9.083, "c": 9.941, "alpha": 64.23, "beta": 77.7, "gamma": 87.15}, "sites": [["Na", "1a", 0, 0, 0], ["Au", "1b", 0, 0, 0.5], ["C", "2i", 0.0169, 0.5554, 0.3088], ["C", "2i", 0.053, 0.3911, 0.3673], ["C", "2i", 0.163, 0.669, 0.2762], ["C", "2i", 0.2003, 0.3524, -0.0014], ["C", "2i", 0.2348, 0.3365, 0.3989], ["C", "2i", 0.3249, 0.7914, 0.8897], ["C", "2i", 0.3456, 0.6144, 0.3064], ["C", "2i", 0.3794, 0.4466, 0.3698], ["O", "2i", 0.1993, 0.2135, 0.9678], ["O", "2i", 0.2647, 0.9548, 0.845], ["N", "2i", 0.1554, 0.833, 0.213], ["N", "2i", 0.4709, 0.7389, 0.2652], ["H", "2i", 0.1214, 0.4028, 0.711], ["H", "2i", 0.1075, 0.3217, 0.1099], ["H", "2i", 0.1486, 0.4597, 0.9122], ["H", "2i", 0.2043, 0.7041, 0.931], ["H", "2i", 0.2613, 1.0039, 0.7369], ["H", "2i", 0.3011, 0.2299, 0.8798], ["H", "2i", 0.342, 0.3837, 0.0032], ["H", "2i", 0.3989, 0.7636, 0.982], ["H", "2i", 0.4221, 0.779, 0.7952], ["H", "2i", 0.5157, 0.4045, 0.3954], ["S", "2i", 0.1299, 0.7467, 0.5996], ["S", "2i", 0.2829, 0.1283, 0.4722], ["S", "2i", 0.3613, 0.9072, 0.1967]], "relaxed_in": "r²SCAN+rVV10", "before_relaxation": {"source": "a measured one from the Crystallography Open Database", "space_group": "P-1", "cell": {"a": 7.409, "b": 9.158, "c": 10.172, "alpha": 63.78, "beta": 76.73, "gamma": 86.03}, "sites": [["Na", "1a", 0, 0, 0], ["Au", "1b", 0, 0, 0.5], ["C", "2i", 0.0167, 0.5521, 0.3106], ["C", "2i", 0.0519, 0.3888, 0.3702], ["C", "2i", 0.1619, 0.6643, 0.2775], ["C", "2i", 0.1937, 0.3425, 0.0041], ["C", "2i", 0.2308, 0.332, 0.4009], ["C", "2i", 0.332, 0.7954, 0.8774], ["C", "2i", 0.3395, 0.6078, 0.308], ["C", "2i", 0.3725, 0.4388, 0.3722], ["O", "2i", 0.1963, 0.2104, 0.9659], ["O", "2i", 0.2613, 0.9539, 0.8434], ["N", "2i", 0.1539, 0.8277, 0.2129], ["N", "2i", 0.4631, 0.7296, 0.2671], ["H", "2i", 0.0996, 0.412, 0.7076], ["H", "2i", 0.1098, 0.3155, 0.0995], ["H", "2i", 0.1533, 0.4381, 0.9284], ["H", "2i", 0.2398, 0.7261, 0.8782], ["H", "2i", 0.253, 0.994, 0.759], ["H", "2i", 0.283, 0.227, 0.896], ["H", "2i", 0.3161, 0.363, 0.0101], ["H", "2i", 0.3621, 0.7506, 0.9744], ["H", "2i", 0.4415, 0.8027, 0.8026], ["H", "2i", 0.4868, 0.4012, 0.3943], ["S", "2i", 0.1297, 0.7478, 0.5925], ["S", "2i", 0.2763, 0.1222, 0.4746], ["S", "2i", 0.3561, 0.8987, 0.1973]]}}, "measured": ["Measured at 100 K: a = 7.409 Å, b = 9.158 Å, c = 10.172 Å, α = 63.78°, β = 76.73° and γ = 86.03° (Bolligarla and Das, CrystEngComm, 2010; COD 7212739). The relaxed volume is 4.3% smaller. In the measured cell, the relaxed fractional coordinates put every atom but H within 0.12 Å of its measured place, and every H within 0.50 Å. A measured place of H is often rough, above all where it was found with X-rays, which hardly see H and put it too near the atom that it is bonded to."], "notes_on_the_results": {"notes": ["DFT reaches this structure both by itself and after a learned potential has taken the relaxation's first steps. No distortion of lower symmetry was looked for, except any that an order of spins or orbitals brings, so the crystal may be unstable against one.", "The strongest bonds, judged by their lengths, form chains, and the shortest contact between those is N–H at 1.89 Å. Between atoms other than H it is O–N at 2.86 Å.", "The formation energy is relative to bcc Na, fcc Au, graphite, O₂ molecules, N₂ molecules, H₂ molecules and orthorhombic S₈.", "No moments survive from a start with parallel spins.", "The band gap is direct, at the zone-boundary point k = (0.5, −0.5, 0). Here k is in the reciprocal axes of the conventional cell."]}, "run_times": {"relaxation_and_ground_state": ["The learned potential PET-MAD, first guess at the structure, which DFT may not use (52 atoms): 50 s on 4 vCPUs (AMD EPYC).", "r²SCAN+rVV10 single point, 3 runs (52 atoms): from 9 s (12 k-points) to 16 s (18 k-points, spin-polarised) on 16 vCPUs (AMD EPYC), summing to 39 s.", "r²SCAN+rVV10 relaxation, 4 runs (52 atoms): from 15 s (24 k-points, 2 steps) to 47 s (18 k-points, 15 steps) on 16 vCPUs (AMD EPYC), summing to 2.2 min.", "r²SCAN+rVV10 single point with band energies, 3 runs (52 atoms, 24 k-points): from 14 s (bands at 24 k-points) to 38 s (bands at 77 k-points) on 16 vCPUs (AMD EPYC), summing to 74 s.", "r²SCAN+rVV10+SOC single point with band energies (52 atoms, 12 k-points, bands at 11 k-points): 23 s on 16 vCPUs (AMD EPYC).", "Together these used 75 vCPU-minutes."]}}